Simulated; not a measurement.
{"formula": "Y4GeTe3", "space_group": "I4/mmm", "property": "relaxed structure and formation energy", "method": {"name": "r²SCAN+rVV10", "program": "dft"}, "notes": ["A learned potential took the relaxation's first steps, and DFT finished it. No distortion of lower symmetry was looked for, except any that an order of spins or orbitals brings, so the crystal may be unstable against one.", "The values with spin–orbit coupling rest on a further run, with no atom moved. All the others leave it out.", "The hull is built from a list of measured and predicted phases of these elements, in the same method. Most of those were relaxed by a learned potential and then loosely by DFT, which in a few left the potential's cell as it was.", "In our tests the cohesive energies of 22 transition metals missed by 0.4 eV per atom on average, and a compound carries its elements' errors in proportion.", "The states at the Fermi level are averaged over about 0.1 eV.", "A label such as Y1 counts that element's sites, in the structure's order.", "The formation energy is relative to hcp Y (ferromagnetic in r²SCAN+rVV10, unlike the real metal; the moments lower that metal by about 40 meV per Y atom), diamond Ge and trigonal Te."], "structure": {"cell": {"a": 6.068, "c": 12.243}, "sites": [["Y", "4c", 0, 0.5, 0], ["Y", "4e", 0, 0, 0.2308], ["Ge", "2a", 0, 0, 0], ["Te", "2b", 0, 0, 0.5], ["Te", "4d", 0, 0.5, 0.25]], "relaxed_in": "r²SCAN+rVV10", "before_relaxation": {"source": "a calculated one from the Alexandria database", "space_group": "I4/mmm", "cell": {"a": 6.104, "c": 12.3}, "sites": [["Y", "4c", 0, 0.5, 0], ["Y", "4e", 0, 0, 0.2313], ["Ge", "2a", 0, 0, 0], ["Te", "2b", 0, 0, 0.5], ["Te", "4d", 0, 0.5, 0.25]]}}, "values": {"formation_energy_eV_per_atom": -1.508, "energy_above_hull_meV_per_atom": 35, "cohesive_energy_eV_per_atom": 5.13, "band_gap_eV": 0.0, "states_at_fermi_level_per_eV_per_atom": 0.37, "unenhanced_sommerfeld_coefficient_mJ_per_K2_per_mol_of_atoms": 0.88, "density_g_per_cm3": 5.98, "volume_Å3_per_atom": 28.17, "magnetic_order": "none", "formation_energy_with_spin_orbit_eV_per_atom": -1.502, "band_gap_with_spin_orbit_eV": 0.0, "states_at_fermi_level_with_spin_orbit_per_eV_per_atom": 0.37, "dimensions_of_bonding": 3, "is_polar": false, "nearest_neighbours_Å": {"Y–Ge": 2.83, "Y–Te": 3.03}, "neighbours": {"Y1": "2 Ge at 3.03 Å and 4 Te (2 at 3.03 and 2 at 3.06 Å)", "Y2": "1 Ge at 2.83 Å and 5 Te (4 at 3.04 and 1 at 3.30 Å)", "Ge": "6 Y (2 at 2.83 and 4 at 3.03 Å) [octahedron]", "Te1": "6 Y (4 at 3.03 and 2 at 3.30 Å)", "Te2": "6 Y (4 at 3.04 and 2 at 3.06 Å)"}, "lowest_mixture_of_other_formulas": [{"formula": "Y3GeTe2", "space_group": "C2/m", "share_of_atoms": 0.5, "formation_energy_eV_per_atom": -1.526, "structure_is_by_analogy": true}, {"formula": "Y6GeTe5", "space_group": "C2/m", "share_of_atoms": 0.5, "formation_energy_eV_per_atom": -1.56, "structure_is_from": "Alexandria"}], "energy_above_that_mixture_meV_per_atom": 35}, "notes_on_the_results": {"notes": ["Through its 4 Te, Y1 shares edges with 4 Y, and corners with 12 Y (Y–Te–Y 86 to 180°). Through its 5 Te, Y2 shares edges with 8 Y, and corners with 9 Y (Y–Te–Y 86 to 180°). That count leaves out Ge.", "Another structure of this formula, one from Alexandria in space group Cmmm, lies 32 meV per atom below the crystal. That structure has a formation energy of −1.540 eV per atom and 28.2 Å³ per atom, and is listed with 8 atoms in its primitive cell. On its own mesh of k-points, that structure's gap is zero in r²SCAN+rVV10.", "No lower state came from starting with parallel spins."], "on_the_method": {"known_error": "On compounds with a large volume per atom in our tests, it missed measured formation enthalpies by 0.06 eV per atom and volumes by 1.7% on average. Its competing phases and elements may have used any of our builds. Put on one zero, their energies agreed within 0.13 meV per atom in nine of ten, but about one magnetic run in fifty ended in another state."}}, "run_times": {"relaxation_and_ground_state": ["The learned potential PET-MAD, first guess at the structure, which DFT may not use (8 atoms): 11 s on 4 vCPUs (AMD EPYC).", "r²SCAN+rVV10 single point, 5 runs (8 atoms): from 14 s (147 k-points, light settings) to 27 s (392 k-points) on 4 vCPUs (Intel Xeon), summing to 1.7 min.", "r²SCAN+rVV10 relaxation (8 atoms, 200 k-points, 5 steps): 8 s on 16 vCPUs (AMD EPYC).", "r²SCAN+rVV10 single point with band energies (8 atoms, 200 k-points, bands at 112 k-points): 8 s on 16 vCPUs (AMD EPYC).", "r²SCAN+rVV10 single point with density of states (8 atoms, 75 k-points, 600-point k-mesh for the density of states): 18 s on 4 vCPUs (Intel Xeon).", "r²SCAN+rVV10+SOC single point with density of states (8 atoms, 75 k-points, 600-point k-mesh for the density of states): 9 s on 16 vCPUs (AMD EPYC).", "Together these used 15 vCPU-minutes."]}}